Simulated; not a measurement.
{"material": "amorphous SiO₂/largely crystalline HfO₂ with an oxide layer of 50% La and 50% Y", "family": "dipole layers between amorphous silica and largely crystalline hafnia", "design": {"dopant": "Y", "codopant": "La", "share": 50}, "added_cations_1e14_per_cm2": {"La": 3.63, "Y": 3.63}, "method": "Learned potentials made this structure. NEP89 quenched the two films, and PET-MAD relaxed them, and then, with every mass set to 25 u, melted the middle of the stack at 5000 K, held it at 3200 K for 4.5 ps, cooled it to 1400 K in 9 ps and then to 100 K, and relaxed it. r²SCAN at 500 eV (PAW, Γ point, dipole correction) then relaxed it for up to 12 steps, towards 0.12 eV/Å. Atoms tagged 0 stayed where the potentials put them, and those tagged 2 moved as one body. The undoped stacks' and crystalline oxides' values were calculated beforehand in the DFT code, with the same PAW files. A threshold shift is the vacuum step of a blank, which is the same stack with a layer of HfO₂, less this stack's.", "check_against_measurements": "This method missed its check: for six elements, differences between mean shifts were 0.32 V off, where 0.25 was allowed and predicting no change gives 0.44. That supports a large change's direction, and not its size. The other quantities are unchecked. Measured with Y alone, in other stacks: −0.14 V for 0.1 nm of its oxide, and −0.22 V for 0.7 nm (Zheng et al., IEEE Transactions on Electron Devices, 2022).", "limits": "There is no silicon channel, gate metal or fixed charge, and the layer was put at the interface by hand. The potentials have no explicit long-range electrostatics. PET-MAD's energies favour large dipoles more than r²SCAN's do, so it probably exaggerates differences between layers. The slab's free faces can set its gap. The melt's height is fixed by an assumed volume for each oxide, which the added thickness mostly repeats.", "note": "This is one small glass. Its step scatters from glass to glass by 0.6 to 1.2 V, depending on the layer, so only the mean of many is a prediction. A state's shares are as the DFT code divides it among the atoms, and another division would give other shares.", "zero_of_the_shifts": "The blank only adds HfO₂ to HfO₂, which should shift nothing, yet its vacuum step lies 0.26 ± 0.05 V from that of the stack with no layer, for an unknown cause. So the zero of these shifts is unsure by about that much, and those from the blank were mostly more negative than the measured ones.", "threshold_shift_of_all_cells_V": {"mean": -0.47, "standard_error": 0.073, "cells": 127, "mean_from_the_stack_with_no_layer": -0.209}, "r2SCAN": {"vacuum_step_hafnia_less_silica_eV": -1.718, "slab_gap_eV": 3.852, "highest_filled_state_shares": {"O": 0.95, "Si": 0.01, "Hf": 0.02, "La": 0.02, "Y": 0.0}, "lowest_empty_state_shares": {"O": 0.38, "Si": 0.0, "Hf": 0.61, "La": 0.0, "Y": 0.0}, "threshold_shift_V": -0.059, "largest_force_left_eV_per_angstrom": 0.087, "dopants": {"La": {"effective_coordination_number": 5.37, "oxygen_bond_angstrom": 2.432, "share_of_its_oxygens_on_Si": 0.45, "share_of_its_oxygens_on_Hf": 0.7}, "Y": {"effective_coordination_number": 5.81, "oxygen_bond_angstrom": 2.295, "share_of_its_oxygens_on_Si": 0.18, "share_of_its_oxygens_on_Hf": 0.91}}, "Si_O_Si_bridges": 42, "oxygens_on_one_Si": 12, "O_O_bonds": 0}, "structure_from_the_learned_potentials": {"cell_angstrom": [10.5, 10.5, 30.0], "elements": "O O Si O Si Si Si O O O O Si O O O O O O O Si O Si O Si O Si Si O O Si O Si O O O O O Si O O Si O Si Si O O Si O O O O Si Si O O O Si O Si O O O O O O O O Si O Si Si O O O O O Hf O O Hf Hf Hf O O Hf O O O O O Hf O O Hf Hf Hf Hf O O O O O Hf O Hf O O O Hf O O O O O O O Hf Hf Hf Hf Hf O Hf Hf O O O O O O Hf O O Hf O O O Hf O O Hf O O O La O Y O Y O O La O O O O La O O O La O Y Y", "tags": "10101110010010010110101010010010010000111011101000000100111001110110001011212111111121122221121212111121122121122222111111212111111121111221111111111111111111111111", "positions_angstrom": [[3.505, 1.468, 10.195], [4.858, 1.587, 7.763], [4.899, 6.734, 9.632], [4.294, 5.002, 6.841], [2.284, 4.062, 13.99], [4.189, 0.906, 11.57], [4.294, 7.343, 13.652], [9.667, 4.363, 6.246], [8.791, 8.791, 8.389], [5.175, 1.98, 12.295], [9.619, 6.216, 7.909], [8.195, 3.984, 6.866], [4.036, 5.63, 10.5], [8.882, 0.385, 5.294], [7.023, 5.058, 6.51], [9.314, 5.148, 10.575], [2.601, 3.229, 6.03], [5.048, 10.146, 10.989], [3.134, 3.034, 14.874], [2.325, 1.642, 6.13], [10.025, 6.891, 15.312], [7.65, 1.052, 6.14], [1.334, 5.757, 11.093], [9.894, 7.629, 8.645], [7.346, 9.284, 12.037], [5.708, 5.776, 7.098], [1.197, 8.036, 6.37], [1.094, 8.346, 14.002], [0.794, 8.129, 7.967], [0.125, 5.529, 6.815], [5.705, 7.637, 10.696], [8.999, 10.402, 8.395], [2.305, 1.253, 7.734], [3.096, 4.395, 12.554], [0.942, 1.291, 5.388], [7.701, 0.554, 7.692], [5.988, 5.991, 8.686], [3.509, 1.893, 8.64], [9.539, 2.642, 10.723], [6.96, 0.107, 14.438], [2.833, 5.712, 11.617], [0.524, 9.231, 5.517], [7.973, 10.115, 13.309], [5.821, 8.93, 11.683], [2.211, 5.399, 14.9], [8.339, 3.732, 8.463], [10.094, 7.727, 13.917], [3.242, 3.494, 8.65], [4.696, 9.592, 7.206], [5.389, 7.23, 6.436], [7.774, 2.646, 6.087], [4.857, 0.524, 6.505], [4.173, 8.086, 7.114], [7.118, 3.762, 10.755], [3.883, 7.493, 8.608], [3.593, 0.827, 5.521], [8.558, 3.792, 10.094], [10.384, 3.292, 16.24], [10.282, 6.256, 11.178], [1.544, 5.079, 7.475], [6.196, 0.616, 5.607], [8.622, 0.969, 12.582], [3.296, 0.478, 12.854], [10.131, 7.543, 10.225], [0.556, 6.672, 5.749], [9.197, 0.263, 9.952], [9.873, 6.734, 12.659], [10.387, 0.167, 5.874], [2.803, 8.039, 6.253], [2.924, 4.26, 7.245], [9.666, 1.108, 11.262], [10.269, 0.291, 7.485], [0.725, 8.7, 16.823], [8.491, 0.913, 21.883], [6.087, 4.508, 22.882], [3.526, 7.873, 14.979], [1.812, 6.254, 23.859], [5.023, 6.21, 21.458], [4.78, 9.762, 17.515], [1.285, 3.006, 20.08], [5.84, 2.395, 19.103], [3.409, 0.733, 17.758], [2.071, 2.4, 18.336], [8.624, 7.868, 21.838], [9.497, 1.006, 23.637], [7.475, 2.736, 20.372], [0.496, 7.764, 20.205], [6.085, 1.007, 22.889], [8.283, 2.755, 23.983], [3.141, 8.006, 23.82], [6.975, 6.26, 22.264], [4.718, 2.255, 17.317], [5.872, 3.535, 14.661], [1.812, 9.751, 23.862], [4.085, 7.89, 22.036], [6.975, 2.757, 22.264], [0.916, 9.81, 20.293], [8.281, 6.25, 23.979], [5.024, 2.752, 21.346], [3.206, 6.998, 12.501], [0.27, 4.828, 19.893], [2.056, 10.214, 18.836], [9.499, 4.506, 23.624], [5.426, 5.495, 16.784], [6.843, 5.785, 18.405], [3.137, 1.004, 23.81], [0.06, 2.748, 22.92], [6.176, 7.724, 18.504], [6.975, 9.758, 22.267], [7.431, 6.207, 20.329], [2.575, 6.311, 21.977], [8.28, 9.752, 23.99], [0.059, 6.253, 22.923], [0.059, 9.752, 22.932], [6.084, 8.008, 22.891], [0.772, 4.501, 24.696], [3.988, 4.528, 21.867], [4.082, 1.013, 21.985], [5.346, 9.315, 19.428], [9.917, 4.505, 17.8], [8.696, 1.13, 19.752], [7.163, 9.888, 20.256], [9.497, 8.006, 23.632], [6.947, 5.143, 15.351], [3.139, 4.508, 23.808], [0.845, 3.484, 13.518], [1.061, 5.612, 17.433], [4.506, 0.86, 19.692], [9.796, 10.194, 18.791], [7.299, 1.283, 18.324], [9.749, 2.866, 14.434], [2.435, 9.871, 21.884], [0.772, 1.006, 24.706], [1.658, 7.191, 15.945], [10.221, 0.975, 15.052], [5.406, 6.188, 13.99], [8.705, 4.764, 21.841], [1.811, 2.753, 23.857], [0.771, 8.0, 24.704], [4.979, 9.715, 21.575], [9.496, 6.34, 20.562], [2.926, 4.447, 20.047], [7.267, 7.09, 16.084], [2.518, 2.644, 21.893], [3.431, 4.312, 16.958], [2.409, 0.603, 16.062], [0.42, 1.1, 17.14], [3.762, 8.12, 20.014], [1.401, 0.037, 13.823], [7.946, 4.543, 17.095], [9.93, 2.645, 18.785], [9.036, 8.339, 17.037], [5.116, 8.623, 13.106], [8.361, 4.265, 14.187], [0.54, 0.68, 11.938], [0.415, 1.22, 20.655], [5.016, 1.433, 14.7], [5.649, 4.359, 19.069], [9.047, 6.361, 18.513], [9.065, 9.018, 13.939], [5.739, 4.164, 12.355], [3.176, 6.888, 17.398], [2.22, 6.508, 19.408], [5.102, 7.722, 16.531]]}, "structure_after_r2SCAN": {"cell_angstrom": [10.5, 10.5, 30.0], "elements": "O O Si O Si Si Si O O O O Si O O O O O O O Si O Si O Si O Si Si O O Si O Si O O O O O Si O O Si O Si Si O O Si O O O O Si Si O O O Si O Si O O O O O O O O Si O Si Si O O O O O Hf O O Hf Hf Hf O O Hf O O O O O Hf O O Hf Hf Hf Hf O O O O O Hf O Hf O O O Hf O O O O O O O Hf Hf Hf Hf Hf O Hf Hf O O O O O O Hf O O Hf O O O Hf O O Hf O O O La O Y O Y O O La O O O O La O O O La O Y Y", "tags": "10101110010010010110101010010010010000111011101000000100111001110110001011212111111121122221121212111121122121122222111111212111111121111221111111111111111111111111", "positions_angstrom": [[3.445, 1.458, 10.185], [4.858, 1.587, 7.763], [4.868, 6.694, 9.617], [4.294, 5.002, 6.841], [2.047, 4.012, 13.813], [4.11, 0.812, 11.523], [4.128, 7.314, 13.478], [9.667, 4.363, 6.246], [8.791, 8.791, 8.389], [5.127, 1.847, 12.257], [9.619, 6.216, 7.909], [8.195, 3.984, 6.866], [3.957, 5.574, 10.411], [8.882, 0.385, 5.294], [7.023, 5.058, 6.51], [9.146, 5.163, 10.53], [2.601, 3.229, 6.03], [4.922, 10.051, 10.88], [2.816, 2.925, 14.697], [2.325, 1.642, 6.13], [9.82, 6.793, 15.193], [7.65, 1.052, 6.14], [1.201, 5.674, 10.99], [9.894, 7.629, 8.645], [7.242, 9.324, 11.971], [5.708, 5.776, 7.098], [1.197, 8.036, 6.37], [0.905, 8.261, 13.878], [0.794, 8.129, 7.967], [0.125, 5.529, 6.815], [5.673, 7.552, 10.714], [8.999, 10.402, 8.395], [2.305, 1.253, 7.734], [2.942, 4.341, 12.425], [0.942, 1.291, 5.388], [7.701, 0.554, 7.692], [5.988, 5.991, 8.686], [3.509, 1.893, 8.64], [9.453, 2.667, 10.758], [6.84, 0.105, 14.394], [2.712, 5.657, 11.484], [0.524, 9.231, 5.517], [7.854, 10.117, 13.269], [5.738, 8.894, 11.627], [2.022, 5.358, 14.714], [8.339, 3.732, 8.463], [9.903, 7.663, 13.822], [3.242, 3.494, 8.65], [4.696, 9.592, 7.206], [5.389, 7.23, 6.436], [7.774, 2.646, 6.087], [4.857, 0.524, 6.505], [4.173, 8.086, 7.114], [6.995, 3.67, 10.668], [3.883, 7.493, 8.608], [3.593, 0.827, 5.521], [8.458, 3.773, 10.081], [10.042, 3.258, 15.977], [10.168, 6.217, 11.122], [1.544, 5.079, 7.475], [6.196, 0.616, 5.607], [8.527, 0.984, 12.559], [3.2, 0.38, 12.786], [10.102, 7.545, 10.224], [0.556, 6.672, 5.749], [9.146, 0.277, 9.944], [9.683, 6.66, 12.586], [10.387, 0.167, 5.874], [2.803, 8.039, 6.253], [2.924, 4.26, 7.245], [9.592, 1.123, 11.242], [10.269, 0.291, 7.485], [0.513, 8.62, 16.671], [8.213, 0.888, 21.635], [5.806, 4.471, 22.633], [3.325, 7.831, 14.787], [1.531, 6.217, 23.61], [4.748, 6.167, 21.207], [4.508, 9.73, 17.301], [1.023, 2.985, 19.846], [5.558, 2.369, 18.877], [3.11, 0.68, 17.583], [1.799, 2.358, 18.105], [8.337, 7.831, 21.592], [9.216, 0.969, 23.388], [7.206, 2.725, 20.137], [0.218, 7.735, 19.994], [5.804, 0.97, 22.64], [8.002, 2.718, 23.734], [2.86, 7.969, 23.571], [6.694, 6.223, 22.015], [4.445, 2.177, 17.117], [5.55, 3.532, 14.629], [1.531, 9.714, 23.613], [3.808, 7.845, 21.795], [6.694, 2.72, 22.015], [0.609, 9.782, 20.09], [8.0, 6.213, 23.73], [4.754, 2.718, 21.094], [3.056, 6.992, 12.31], [0.023, 4.806, 19.684], [1.771, 10.173, 18.661], [9.218, 4.469, 23.375], [5.216, 5.52, 16.569], [6.607, 5.769, 18.174], [2.856, 0.967, 23.561], [-0.221, 2.711, 22.671], [5.954, 7.718, 18.301], [6.694, 9.721, 22.018], [7.168, 6.143, 20.091], [2.298, 6.263, 21.731], [7.999, 9.715, 23.74], [-0.222, 6.216, 22.674], [-0.222, 9.715, 22.683], [5.803, 7.971, 22.642], [0.491, 4.464, 24.447], [3.711, 4.491, 21.622], [3.811, 0.971, 21.736], [5.063, 9.274, 19.202], [9.684, 4.479, 17.54], [8.426, 1.139, 19.504], [6.876, 9.877, 20.02], [9.216, 7.969, 23.383], [6.735, 5.108, 15.155], [2.858, 4.471, 23.559], [0.58, 3.538, 13.315], [0.877, 5.526, 17.236], [4.219, 0.821, 19.488], [9.514, 10.193, 18.555], [7.031, 1.296, 18.078], [9.494, 2.779, 14.139], [2.151, 9.827, 21.642], [0.49, 0.969, 24.457], [1.47, 7.125, 15.779], [10.046, 0.933, 14.851], [5.216, 6.135, 13.78], [8.429, 4.721, 21.6], [1.53, 2.716, 23.608], [0.49, 7.963, 24.455], [4.699, 9.671, 21.348], [9.238, 6.3, 20.325], [2.67, 4.402, 19.794], [7.056, 7.063, 15.886], [2.241, 2.618, 21.65], [3.262, 4.276, 16.733], [2.163, 0.516, 15.876], [0.147, 1.119, 16.919], [3.495, 8.078, 19.781], [1.299, -0.049, 13.758], [7.707, 4.516, 16.877], [9.668, 2.642, 18.551], [8.81, 8.337, 16.838], [5.011, 8.602, 13.044], [8.017, 4.114, 13.897], [0.457, 0.696, 11.91], [0.134, 1.205, 20.423], [4.818, 1.383, 14.646], [5.388, 4.32, 18.787], [8.814, 6.323, 18.286], [8.895, 8.968, 13.889], [5.588, 4.061, 12.249], [2.974, 6.854, 17.207], [1.948, 6.47, 19.177], [4.9, 7.714, 16.325]]}, "run_times": ["melt and quench of 2 cells with the learned potential PET-MAD, 64 runs (164 atoms): 2,555 to 6,030 s each on 4 vCPUs (AMD EPYC, Intel Xeon).", "r²SCAN relaxation, 128 runs (164 atoms): 91 to 1,056 s each on 16 vCPUs (AMD EPYC, Intel Xeon).", "HSE06 single point, 4 runs (164 atoms): 394 to 1,043 s each on 16 vCPUs (AMD EPYC, Intel Xeon)."]}